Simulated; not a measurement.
{"property": "adsorption energy", "adsorbate": "HNMe2", "adsorbate_name": "dimethylamine", "adsorbate_formula": "C2H7N", "surface": "bare W(110)", "series": ["Adsorption of ammonia and the methylamines on bare W(110), changing the number of methyl groups", "Adsorption of the secondary amines on bare W(110), changing the alkyl groups", "Adsorption of HNMe2 on the close-packed faces of bare metals, changing the metal", "Adsorption of HNMe2 on the metals, nitrides and oxides that meet in selective deposition, changing the surface"], "definition": "The energy of the slab with one adsorbate, less those of the relaxed clean slab and the free adsorbate, so that a negative one means binding. It has no zero-point, thermal or spin–orbit term.", "method": "Plane-wave PAW DFT, with a dipole correction and Gaussian smearing of 0.2 eV, extrapolated to none. r²SCAN+rVV10 relaxed the slabs at a cutoff of 570 eV with a Γ-centred 3×3 mesh. rev-vdW-DF2 and vdW-DF2 each relaxed the lowest structure and its references again, with no search of its own (so a looser form may be lower in it) and with the slab scaled to its own lattice, at 510 eV (570 for vdW-DF2). The free adsorbate is in a box, at Γ with 0.01 eV of smearing, relaxed from a conformer that the learned potential OrbMol chose. The DFT code's cutoffs are the middle of a smooth edge, and its single points have its search for lower electronic states. The slab's runs have no spin.", "slab": "The slab was cut from the bulk crystal, with 4 atomic layers. The lowest 2 are held at the bulk's places. Its cell has 64 W, and one adsorbate on one side, which is 0.88 per nm².", "search": "The learned potential PET-MAD with D3 and another learned potential proposed poses from 240 starts and 48 further moves. DFT took a few steps in 10 trials, and went on to relax 3. The search was for the whole molecule, and didn't look for its reactions, whose products may lie much lower. Starts were put in contact, so a barrier may lie between the gas and a structure here.", "known_errors": "Against 16 measured energies of NH₃ and small organic molecules on Cu, Ag, Au and Pt, r²SCAN+rVV10 failed our check. It missed them by 0.22 eV on average (31% of their mean), always binding too strongly, and changes between like cases by 0.22 eV (42%). The other methods' errors in the energies were 11% in rev-vdW-DF2, 34% in vdW-DF2 and 55% in RPBE (4 cases). Against the RPA on its own structures, on Cu, Ru, Mo and TiN, r²SCAN+rVV10 bound molecules more strongly by 0.42 eV on average (44%, in 38 cases), and atoms and radicals by 0.45 eV (12%, in 17). rev-vdW-DF2 did so by 21% and 13%. In 70 random cases, two searches that were at least as thorough as this one differed by over 0.05 eV in five (by up to 1.2 eV, or about 50%), and in a sixth only one of them found a minimum with the molecule whole. So a lower structure is missed in a few per cent or more. In 25 cases, 1.3 to 2 times the area moved the energy by 0.02 eV on average (1%), and 0.19 at most. On ten metallic faces two more held layers moved CO's and O's energies by 0.06 eV on average (2%), and by 0.13 at most.", "adsorption_energy_eV": {"r²SCAN+rVV10": -1.57, "rev-vdW-DF2": -1.4, "vdW-DF2": -1.04}, "agreement": "The 3 functionals agree on the sign. They span 0.53 eV, or 34% of r²SCAN+rVV10's value.", "log10_of_the_desorption_rate_per_s": {"about": "Only an estimate, which takes the binding energy for the barrier. Its prefactor of 1e16 per second is assumed, and could be off by two or three powers of ten. Each 0.1 eV of error in the energy is about another, and r²SCAN+rVV10 mostly binds too strongly, so the true rate is probably higher, and may lie outside the range. A reaction may come first.", "150 °C": {"r²SCAN+rVV10": -3, "range_over_the_functionals": [-3, 4]}, "300 °C": {"r²SCAN+rVV10": 2, "range_over_the_functionals": [2, 7]}}, "in_r²SCAN+rVV10": {"geometry": {"about": "A bond here is a distance within 0.4 Å of the sum of two covalent radii, or 0.3 Å with H.", "binding": "Its N is bonded to 1 W of the surface.", "bonds_to_the_surface": {"adsorbate N (which had bonds to 2 C and 1 H) to surface W": {"ang": [2.31], "bond_index_ICOBI": [0.37]}}, "height_of_its_lowest_N_over_the_outermost_W_ang": 2.44, "its_most_changed_bonds_free_and_adsorbed_ang": {"C–N": [[1.452, 1.478], [1.452, 1.477]]}, "angles_free_and_adsorbed_deg": {"at its bonded N": [[109.4, 109.4, 112.1], [107.0, 107.5, 109.4]]}, "largest_move_in_the_slab_but_for_H_ang": {"W": 0.14}, "shortest_distance_to_its_periodic_images_ang": 6.77}, "parts_of_the_energy_eV": {"straining_the_slab": 0.14, "straining_the_adsorbate": 0.04, "joining_the_two_in_those_shapes": -1.75}, "rVV10's_term_within_the_whole_eV": -0.37, "bader_charges_e": {"net_on_the_adsorbate's_atoms": 0.02, "at_its_closest_bonds_before_and_after": {"adsorbate N (which had bonds to 2 C and 1 H)": [-1.03, -1.1], "surface W": [-0.06, 0.24]}}, "dipole_of_the_free_adsorbate_debye": 0.97, "work_function_clean_and_covered_eV": [4.99, 4.01], "d_band_centre_of_the_clean_site_from_the_fermi_level_eV": {"W": 0.0}, "other_relaxed_structures": [{"binding": "Its N is bonded to 1 W of the surface.", "closest_bonds": ["adsorbate N (which had bonds to 2 C and 1 H) to surface W, 2.31 Å"], "energy_from_the_same_zero_eV": -1.54}, {"binding": "2 of its H are each bonded to 1 W of the surface.", "closest_bonds": ["adsorbate H (which had bonds to 1 C) to surface W, 2.19 Å", "adsorbate H (which had bonds to 1 C) to surface W, 2.20 Å"], "energy_from_the_same_zero_eV": -0.7}], "structure": {"about": "In Å, from the slab's nearest atom, with z along the outward normal.", "cell_ang": [[10.951, 0.0, 0.0], [-3.65, 10.325, 0.0], [0.0, 0.0, 28.0]], "adsorbate": ["C 0.10 -1.31 2.99", "N 0.11 0.01 2.31", "C -0.81 0.93 3.01", "H 0.87 -1.95 2.55", "H 0.30 -1.18 4.05", "H -0.88 -1.77 2.85", "H 1.05 0.39 2.39", "H -0.70 1.94 2.60", "H -0.59 0.94 4.08", "H -1.84 0.60 2.85"], "nearest_atoms_of_the_slab": ["W 0.00 0.00 0.00", "W 0.92 -2.60 -0.16", "W -0.90 2.59 -0.16", "W 2.77 0.01 -0.16", "W -2.74 -0.01 -0.16", "W -1.82 -2.59 -0.16", "W 1.85 2.59 -0.15", "W 3.66 -2.58 -0.14", "W -3.64 2.58 -0.14", "W 1.84 -5.16 -0.14"]}}, "as_the_other_functionals_relaxed_it": {"rev-vdW-DF2": {"lattice_longer_by_percent": 0.3, "bond_from_its_N_to_W_ang": 2.32}, "vdW-DF2": {"lattice_longer_by_percent": 2.7, "bond_from_its_N_to_W_ang": 2.44}}, "orbital_levels_from_the_vacuum_eV": {"about": "An empty level within 1.2 eV of the vacuum is left out.", "r²SCAN+rVV10": {"free_adsorbate": {"highest_filled": -5.28}}}, "runs_below": "They are those on the slab with its adsorbate, and any that ran out of memory. The references' had like inputs, and are left out with their warnings. The first steps were stopped after six on purpose, which the DFT code can call a failure.", "run_times": ["relaxations with a learned potential, and not DFT (74 atoms): 21 s on one shared H100.", "search for poses with the learned potential PET-MAD-S 1.6.0 and D3 (74 atoms): 742 s on 16 vCPUs (AMD EPYC).", "r²SCAN+rVV10 first steps from several poses in the DFT code, 3 runs (74 atoms): 1,385 to 2,419 s each on 8 vCPUs (AMD EPYC).", "r²SCAN+rVV10 relaxation (74 atoms): 424 s on 8 vCPUs (AMD EPYC).", "run in the DFT code that needed more memory, 2 runs: 329 to 701 s each on 8 vCPUs (AMD EPYC).", "r²SCAN+rVV10 single point (74 atoms): 426 s on 16 vCPUs (AMD EPYC).", "r²SCAN+rVV10 single point, 2 runs (74 atoms): 434 to 657 s each on 8 vCPUs (AMD EPYC).", "rev-vdW-DF2 relaxation (74 atoms): 367 s on 8 vCPUs (AMD EPYC).", "rev-vdW-DF2 single point (74 atoms): 148 s on 8 vCPUs (AMD EPYC).", "vdW-DF2 relaxation (74 atoms): 477 s on 8 vCPUs (AMD EPYC).", "vdW-DF2 single point (74 atoms): 120 s on 16 vCPUs (AMD EPYC)."]}